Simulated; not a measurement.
{"series": "Guests as interstitials at the coincidence interface of NiAl(110) with Si-terminated 3C-SiC(111)", "what_changes": "the guest", "about": "These values are gathered from the members' own records, and the series may have further members that aren't given here. A pair of members is compared in the methods that have both. The methods disagree on it if two put it in opposite orders, each by more than any stated margin, and it's otherwise too close to tell if one is within that margin. Signs are counted likewise. A percentage is null where the mean size is within the margin. Agreement between methods doesn't show that they're right.", "quantities": [{"quantity": "segregation energy, in eV: the guest's lowest form at the interface less its lowest in the bulk, so negative where it's bound", "methods_and_checks": ["r²SCAN relaxations, from a learned potential's search, with the other methods as single points on those structures, scaled to their own lattices. They're at 0 K, with one guest in a small periodic cell. A guest is kept to its named sort of site, in the bulk too, though it may prefer another. In our tests on 6 cases at interfaces, twice the area moved the lowest segregation energy by 0.04 eV on average (8% of the mean size, and at most 0.11 eV), and the change in the work of separation by 0.07 eV on average (8% of the mean size, and at most 0.18 eV). Harder searches on other potentials found a form over 0.05 eV lower, in the bulk or at the interface, in none of 20 random cases, and on the faces in 4 of 20. None of those tests had a compound wire or SiO2. An added guest in a conducting compound has many forms. Too few measurements could be compared to pass or fail our segregation energies at interfaces. Against the only one, a loosely measured enthalpy at Al's interface with Al₂O₃, r²SCAN bound the guest too weakly, by 57% of the measured size."], "members": [{"member": "H as an interstitial", "r²SCAN": -0.63, "PBEsol": -0.59, "RPBE": -0.57}, {"member": "B as an interstitial", "r²SCAN": -2.93, "PBEsol": -2.88, "RPBE": -2.5}, {"member": "C as an interstitial", "r²SCAN": -2.25, "PBEsol": -2.04, "RPBE": -1.96}, {"member": "N as an interstitial", "r²SCAN": -2.93, "PBEsol": -2.53, "RPBE": -2.67}, {"member": "O as an interstitial", "r²SCAN": -3.39, "PBEsol": -3.0, "RPBE": -2.97}, {"member": "F as an interstitial", "r²SCAN": -2.9, "PBEsol": -2.63, "RPBE": -2.57}], "agreement": {"margin": 0.05, "all methods": {"on_each_member's_sign": {"agree": 6, "disagree": 0}, "on_each_pair's_order": {"agree": 12, "disagree": 3}}, "PBEsol against r²SCAN": {"on_each_member's_sign": {"agree": 6, "disagree": 0}, "on_each_pair's_order": {"agree": 12, "disagree": 0, "too_close_to_tell": 3}, "mean_difference": 0.227, "mean_absolute_difference_as_percent_of_the_mean_size": 9.0, "mean_absolute_difference_in_changes_between_members_as_percent_of_their_mean_size": 18.1}, "RPBE against r²SCAN": {"on_each_member's_sign": {"agree": 6, "disagree": 0}, "on_each_pair's_order": {"agree": 12, "disagree": 0, "too_close_to_tell": 3}, "mean_difference": 0.298, "mean_absolute_difference_as_percent_of_the_mean_size": 11.9, "mean_absolute_difference_in_changes_between_members_as_percent_of_their_mean_size": 14.9}}}, {"quantity": "change in the ideal work of separation, in eV for each guest, when the interface is parted into two free faces, with the guest on the face of the wire", "methods_and_checks": ["r²SCAN relaxations, from a learned potential's search, with the other methods as single points on those structures, scaled to their own lattices. They're at 0 K, with one guest in a small periodic cell. A guest is kept to its named sort of site, in the bulk too, though it may prefer another. In our tests on 6 cases at interfaces, twice the area moved the lowest segregation energy by 0.04 eV on average (8% of the mean size, and at most 0.11 eV), and the change in the work of separation by 0.07 eV on average (8% of the mean size, and at most 0.18 eV). Harder searches on other potentials found a form over 0.05 eV lower, in the bulk or at the interface, in none of 20 random cases, and on the faces in 4 of 20. None of those tests had a compound wire or SiO2. An added guest in a conducting compound has many forms. This sort missed its lab check, of the sign of a guest's effect on adhesion. With the guest in the lowest form that counted on either face, r²SCAN (in some cases r²SCAN+rVV10) had the right sign in 12 of 13 cases where it lowers a measured adhesion, and in 6 of 11 where it raises one (3 of 11 before we found values on oxides' faces unsound, and stopped counting them). With the guest kept on the wire's face those were 9 of 13 and 9 of 11. Most of the measurements are loose, and a bare face can be far more reactive than a real one."], "members": [{"member": "H as an interstitial", "note": "In r²SCAN, PBEsol and RPBE, on the faces, the cell without the guest is magnetic, and the guest can change its moments. ", "r²SCAN": -0.56, "PBEsol": -0.51, "RPBE": -0.49}, {"member": "B as an interstitial", "note": "A form on the faces that relaxed about 0.1 eV lower isn't counted, since in it the guest has sunk into the other material, or displaced one of its atoms. In r²SCAN, PBEsol and RPBE, on the faces, the cell without the guest is magnetic, and the guest can change its moments. ", "r²SCAN": 0.56, "PBEsol": 0.68, "RPBE": 0.48}, {"member": "C as an interstitial", "note": "In r²SCAN, PBEsol and RPBE, on the faces, the cell without the guest is magnetic, and the guest can change its moments. ", "r²SCAN": 0.1, "PBEsol": 0.08, "RPBE": 0.11}, {"member": "N as an interstitial", "note": "In r²SCAN, PBEsol and RPBE, on the faces, the cell without the guest is magnetic, and the guest can change its moments. ", "r²SCAN": 1.17, "PBEsol": 0.87, "RPBE": 1.08}, {"member": "O as an interstitial", "note": "In r²SCAN, PBEsol and RPBE, on the faces, the cell without the guest is magnetic, and the guest can change its moments. ", "r²SCAN": 0.75, "PBEsol": 0.51, "RPBE": 0.47}, {"member": "F as an interstitial", "note": "In r²SCAN, PBEsol and RPBE, on the faces, the cell without the guest is magnetic, and the guest can change its moments. ", "r²SCAN": -0.96, "PBEsol": -1.17, "RPBE": -1.28}], "agreement": {"margin": 0.05, "all methods": {"on_each_member's_sign": {"agree": 6, "disagree": 0}, "on_each_pair's_order": {"agree": 14, "disagree": 1}}, "PBEsol against r²SCAN": {"on_each_member's_sign": {"agree": 6, "disagree": 0}, "on_each_pair's_order": {"agree": 14, "disagree": 1}, "mean_difference": -0.1, "mean_absolute_difference_as_percent_of_the_mean_size": 22.9, "mean_absolute_difference_in_changes_between_members_as_percent_of_their_mean_size": 21.0}, "RPBE against r²SCAN": {"on_each_member's_sign": {"agree": 6, "disagree": 0}, "on_each_pair's_order": {"agree": 14, "disagree": 0, "too_close_to_tell": 1}, "mean_difference": -0.115, "mean_absolute_difference_as_percent_of_the_mean_size": 20.7, "mean_absolute_difference_in_changes_between_members_as_percent_of_their_mean_size": 18.8}}}, {"quantity": "change in the ideal work of separation, in eV for each guest, when the interface is parted into two free faces, with the guest on the face of the other material", "methods_and_checks": ["r²SCAN relaxations, from a learned potential's search, with the other methods as single points on those structures, scaled to their own lattices. They're at 0 K, with one guest in a small periodic cell. A guest is kept to its named sort of site, in the bulk too, though it may prefer another. In our tests on 6 cases at interfaces, twice the area moved the lowest segregation energy by 0.04 eV on average (8% of the mean size, and at most 0.11 eV), and the change in the work of separation by 0.07 eV on average (8% of the mean size, and at most 0.18 eV). Harder searches on other potentials found a form over 0.05 eV lower, in the bulk or at the interface, in none of 20 random cases, and on the faces in 4 of 20. None of those tests had a compound wire or SiO2. An added guest in a conducting compound has many forms. This sort missed its lab check, of the sign of a guest's effect on adhesion. With the guest in the lowest form that counted on either face, r²SCAN (in some cases r²SCAN+rVV10) had the right sign in 12 of 13 cases where it lowers a measured adhesion, and in 6 of 11 where it raises one (3 of 11 before we found values on oxides' faces unsound, and stopped counting them). With the guest kept on the wire's face those were 9 of 13 and 9 of 11. Most of the measurements are loose, and a bare face can be far more reactive than a real one."], "members": [{"member": "H as an interstitial", "note": "In r²SCAN, PBEsol and RPBE, on the faces, the cell without the guest is magnetic, and the guest can change its moments. ", "r²SCAN": -1.66, "PBEsol": -1.52, "RPBE": -1.68}, {"member": "B as an interstitial", "note": "A form on the faces that relaxed about 0.1 eV lower isn't counted, since in it the guest has sunk into the other material, or displaced one of its atoms. In r²SCAN, PBEsol and RPBE, on the faces, the cell without the guest is magnetic, and the guest can change its moments. ", "r²SCAN": -0.66, "PBEsol": -0.79, "RPBE": -0.84}, {"member": "C as an interstitial", "note": "In r²SCAN, PBEsol and RPBE, on the faces, the cell without the guest is magnetic, and the guest can change its moments. ", "r²SCAN": -0.41, "PBEsol": -0.7, "RPBE": -0.47}, {"member": "N as an interstitial", "note": "In r²SCAN, PBEsol and RPBE, on the faces, the cell without the guest is magnetic, and the guest can change its moments. ", "r²SCAN": 0.26, "PBEsol": -0.4, "RPBE": -0.08}, {"member": "O as an interstitial", "note": "In r²SCAN, PBEsol and RPBE, on the faces, the cell without the guest is magnetic, and the guest can change its moments. ", "r²SCAN": 0.03, "PBEsol": -0.51, "RPBE": -0.31}, {"member": "F as an interstitial", "note": "In r²SCAN, PBEsol and RPBE, on the faces, the cell without the guest is magnetic, and the guest can change its moments. ", "r²SCAN": -2.89, "PBEsol": -3.07, "RPBE": -3.0}], "agreement": {"margin": 0.05, "all methods": {"on_each_member's_sign": {"agree": 4, "disagree": 1, "too_close_to_tell": 1}, "on_each_pair's_order": {"agree": 15, "disagree": 0}}, "PBEsol against r²SCAN": {"on_each_member's_sign": {"agree": 4, "disagree": 1, "too_close_to_tell": 1}, "on_each_pair's_order": {"agree": 15, "disagree": 0}, "mean_difference": -0.277, "mean_absolute_difference_as_percent_of_the_mean_size": 32.8, "mean_absolute_difference_in_changes_between_members_as_percent_of_their_mean_size": 25.3}, "RPBE against r²SCAN": {"on_each_member's_sign": {"agree": 4, "disagree": 1, "too_close_to_tell": 1}, "on_each_pair's_order": {"agree": 15, "disagree": 0}, "mean_difference": -0.175, "mean_absolute_difference_as_percent_of_the_mean_size": 17.8, "mean_absolute_difference_in_changes_between_members_as_percent_of_their_mean_size": 11.9}}}]}